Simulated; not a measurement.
{"formula": "LiMgP", "space_group": "F-43m", "property": "band gap", "method": {"name": "HSE06, without phonons or spin–orbit coupling, but for the values that name the coupling", "program": "dft", "known_error": "In our tests on 150 semiconductors to which it gave 1 to 4 eV, HSE06 missed the measured gap by 0.3 eV on average, and was up to about 1 eV too narrow in ionic ones."}, "caution": "The crystal's structure or ground state is in some doubt; see the notes after the results.", "values": {"band_gap_eV": 2.16, "gap_type": "indirect", "valence_top_at": "Γ", "conduction_bottom_at": "X", "least_direct_gap_eV": 3.29, "least_direct_gap_at": "Γ", "band_gap_with_spin_orbit_eV": 2.15}, "measured": ["The measured optical gap is 2.43 eV, taken as a direct gap, at an unstated temperature, taken here to be of the form with space group F-43m (quoted by Chen et al., Frontiers in Chemistry, 2020).", "A measured optical gap includes the effect of vibrations, which usually narrow it, by as much as 1 eV in the widest gaps. The exciton's binding lowers it too, and only some calculations include that. It can lie above a calculated one where the gap is indirect or forbidden, or where it is read from a Tauc plot, which depends on the kind of transition that is assumed.", "Measured: band gap 2.3 eV (cubic MgAgAs type (C1b, half-Heusler), powder, 300 K, UV-Vis diffuse reflectance)."], "structure": {"cell": {"a": 5.988}, "sites": [["Li", "4a", 0, 0, 0], ["Mg", "4b", 0.5, 0.5, 0.5], ["P", "4c", 0.25, 0.25, 0.25]], "relaxed_in": "r²SCAN", "starting_structure": "a calculated one from the Materials Project"}, "ground_state": {"method": "r²SCAN", "program": "dft", "energy_above_hull_meV_per_atom": 0, "band_gap_eV": 1.9, "magnetic_order": "none"}, "notes_on_the_results": {"notes": ["The gap with spin–orbit coupling is HSE06's, less the 0.01 eV that the coupling takes from the gap in r²SCAN on this structure.", "The remaining notes are on the crystal's structure and ground state.", "Learned potentials relaxed some other structures of this formula and put them higher, and DFT didn't calculate them, so one may still be lower."]}, "run_times": {"this_property": ["HSE06 single point (3 atoms, 6×6×6 k-mesh): 4 s on 16 vCPUs (AMD EPYC).", "r²SCAN+SOC single point with band energies (3 atoms, 6×6×6 k-mesh, with a search for the band edges over many further k-points): 4 s on 4 vCPUs (AMD EPYC).", "Together these used 80 vCPU-seconds.", "Of these, the runs added for a study of the band edges with spin–orbit coupling (methods run: r²SCAN+SOC) used 16 vCPU-seconds.", "A calculation may also rest on runs that weren't added for it."]}}